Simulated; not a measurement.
{"formula": "Rb2GdYO4", "space_group": "P-3m1", "property": "Mössbauer parameters", "of": {"nucleus": "155Gd"}, "method": {"name": "r²SCAN", "program": "dft", "known_error": "In our tests its isomer shifts missed 17 measured ones by 0.02 mm/s on average, of a range of 0.7."}, "notes": ["The parameters are for atoms at rest. Velocities are for the γ ray of 86.5 keV. The coupling is eQVzz, for the ground level's tabulated quadrupole moment Q of +1270 mb (Stone, IAEA, INDC(NDS)-0833, 2021).", "The isomer shift is against a source in SmPd₃, from the density at the nucleus by a straight line that is fitted to the measured shifts of 17 sites. Thirteen of those sites are in closely related silicides, and none is in an oxide. In our tests on three metals, Vzz was 0.4 to 1.6 times the measured one.", "Spin–orbit coupling is left out, which can move the gradients at and beside Gd. In our tests it moved some heavy elements' by next to nothing, and Bi's in Bi₂Se₃ by over half.", "The gradients are those of the magnetic state, whose order, uneven filling of the orbitals or slight distortion can give a site a gradient or an asymmetry that the structure's symmetry forbids.", "The remaining notes are on the crystal's structure and ground state.", "The gap in r²SCAN is typically 20 to 30% too narrow, by our tests.", "r²SCAN can choose the wrong magnetic order, or give one to a crystal that really has none."], "structure": {"cell": {"a": 3.509, "c": 13.025}, "sites": [["Rb", "2d", "1/3", "2/3", 0.2513], ["Gd", "1a", 0, 0, 0], ["Y", "1b", 0, 0, 0.5], ["O", "2d", "1/3", "2/3", 0.5871], ["O", "2d", "1/3", "2/3", 0.9098]], "relaxed_in": "r²SCAN", "starting_structure": "a calculated one from the Open Quantum Materials Database"}, "values": {"sites": {"Gd": {"isomer_shift_mm_per_s": 0.5, "quadrupole_coupling_mm_per_s": 7.62, "Vzz_1e21_V_per_m2": 17.3, "asymmetry": 0.0, "Vzz_axis": "along c"}}}, "ground_state": {"method": "r²SCAN", "program": "dft", "energy_above_hull_meV_per_atom": 1, "magnetic_order": "antiferromagnetic"}, "notes_on_the_results": {"notes": ["No hyperfine field is given, since in our tests at Eu and Gd its contact part was 3 to 8 times the whole measured field."]}, "run_times": {"this_property": ["r²SCAN single point with electric field gradients (16 atoms, 288 k-points, spin-polarised): 75 s on 16 vCPUs (Intel Xeon)."]}}